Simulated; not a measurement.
{"formula": "SrHF", "space_group": "Pnma", "property": "spin–orbit splittings at the band edges", "method": {"name": "r²SCAN with spin–orbit coupling", "program": "dft", "known_error": "In our tests on 11 semiconductors with no atom heavier than tellurium, r²SCAN's split-off energies were typically 5% under the measured ones (in Carrier and Wei, arXiv:cond-mat/0403409), while its gaps are usually too narrow, and its spin splittings have had only one test against measurement (Sakano et al., arXiv:1205.3005)."}, "notes": ["The bands, and so the gap, were made self-consistent with spin–orbit coupling, with no atom moved.", "The crystal has an inversion, which with time reversal keeps every level twofold, so no band's spins are split.", "Coordinates of k are in the reciprocal axes of the conventional cell.", "The remaining notes are on the crystal's structure and ground state.", "The gap in r²SCAN is typically 20 to 30% too narrow, by our tests."], "structure": {"cell": {"a": 8.21, "b": 4.115, "c": 5.817}, "sites": [["Sr", "4c", 0.1258, 0.25, 0.245], ["H", "4c", 0.3775, 0.25, -0.0036], ["F", "4c", 0.3736, 0.25, 0.4966]], "relaxed_in": "r²SCAN", "starting_structure": "a calculated one from the Open Quantum Materials Database"}, "values": {"r²SCAN_gap_without_the_coupling_eV": 4.08, "r²SCAN_gap_with_the_coupling_eV": 4.08, "valence_top_at": "near k = (0, 0, 0.46)", "conduction_bottom_at": "near k = (0, 0.46, 0)", "valence_spin_splitting_meV": 0, "valence_spin_splitting_coefficient_α_eV_Å": 0, "conduction_spin_splitting_meV": 0, "conduction_spin_splitting_coefficient_α_eV_Å": 0}, "ground_state": {"method": "r²SCAN", "program": "dft", "energy_above_hull_meV_per_atom": 15, "magnetic_order": "none"}, "notes_on_the_results": {"notes": ["Without the coupling, neither edge is a threefold level that lies clear of the other bands, so no split-off energy is given."]}, "run_times": {"this_property": ["r²SCAN+SOC single point with band energies (12 atoms, 48 k-points, with a search for the band edges over many further k-points): 11 s on 16 vCPUs (Intel Xeon)."]}}